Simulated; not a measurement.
{"formula": "UAu2In", "space_group": "Fm-3m", "property": "altermagnetism and spin splitting", "method": {"name": "r²SCAN", "program": "dft", "known_error": "Its classing of a given order agreed with a second analysis for all 137 antiferromagnets in our tests, so it is as sure as the calculated order and structure."}, "notes": ["These values belong to the calculated collinear order, which may well not be the real one, and another order would have others.", "The values leave out spin–orbit coupling.", "The remaining notes are on the crystal's structure and ground state.", "A partly filled 5f shell has several states in r²SCAN, and a calculation can end in one that is up to 0.1 eV per atom above the lowest, with another gap and another ranking of the magnetic orders. In our tests, r²SCAN's volumes for metals with moments on uranium ran from 4% too small to 7% too large.", "The moments on uranium are the spins alone, without the orbital moment, which opposes the spin and is usually as large or larger. The real moments on uranium, and their order, may be quite different, and in many such metals they vanish.", "DFT can miss strong correlation in the 5f bands of uranium, so the real states at the Fermi level may be quite different.", "r²SCAN can give a metal moments that are too large, or that the real one lacks, and can choose the wrong order."], "caution": "The crystal's structure or ground state is in some doubt; see the notes after the results.", "structure": {"cell": {"a": 7.054}, "sites": [["U", "4a", 0, 0, 0], ["Au", "8c", 0.25, 0.25, 0.25], ["In", "4b", 0.5, 0.5, 0.5]], "relaxed_in": "r²SCAN", "starting_structure": "a measured one from the Crystallography Open Database"}, "values": {"is_altermagnet": false, "largest_spin_moment_within_a_sphere_μB": 2.48}, "ground_state": {"method": "r²SCAN", "program": "dft", "energy_above_hull_meV_per_atom": 0, "magnetic_order": "antiferromagnetic"}, "notes_on_the_results": {"notes": ["In the calculated order, spins are opposed in 2/3 of the U–U pairs at 4.99 Å and in none at 7.05 Å. The real crystal's pattern can be another.", "It isn't an altermagnet, since a translation takes one spin's atoms to the other's, which makes the two spins' bands the same at every k-point. None of the orders that were searched is one.", "The remaining notes are on the crystal's structure and ground state.", "In its magnetic order, a distortion strains the crystal by up to 1.8%, which is averaged out in the structure that is given.", "Spin–orbit coupling takes the ground state's density of states at the Fermi level from 0.58 to 0.69 per eV per atom."]}}